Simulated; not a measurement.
{"formula": "C6H4ClNO3", "space_group": "P2_1/c", "property": "effective masses", "method": {"name": "r²SCAN+rVV10 without spin–orbit coupling or phonons, as the bare bands' conductivity masses, averaged over each edge's carriers at 300 K", "program": "The DFT code and BoltzTraP2 26.3.1"}, "notes": ["A carrier's mass is the harmonic mean over directions.", "The distance to the next band is the least at one k-point, among the states within 0.1 eV of the edge.", "Coordinates of k are in the reciprocal axes of the conventional cell.", "The remaining notes are on the crystal's structure and ground state.", "In a crystal of molecules, the gap in r²SCAN+rVV10 was typically 35 to 45% narrower than by G₀W₀ in our tests."], "caution": "Some of these results are doubtful; see the notes after them.", "values": {"electron_mass_mₑ": 2.7, "electron_masses_by_direction_mₑ": {"at 10° from a": 1.4, "at 10° from the normal to the ab plane": 5.2, "along b": 6.1}, "electron_density_of_states_mass_mₑ": 4.4, "effective_density_of_conduction_states_at_300_K_per_cm3": 2.3e+20, "conduction_bottom_at": "zone-boundary point k = (0.5, 0.5, 0)", "distance_to_the_next_conduction_band_eV": 0.0, "hole_mass_mₑ": 3.7, "hole_masses_by_direction_mₑ": {"along [10−1]": 1.9, "at 21° from the normal to the bc plane": 4.5, "along b": 15}, "hole_density_of_states_mass_mₑ": 4.7, "effective_density_of_valence_states_at_300_K_per_cm3": 2.6e+20, "valence_top_at": "Γ", "distance_to_the_next_valence_band_eV": 0.0}, "structure": {"cell": {"a": 5.239, "b": 10.604, "c": 11.501, "beta": 101.56}, "sites": [["C", "4e", 0.0571, 0.189, 0.0525], ["C", "4e", 0.0621, 0.6435, 0.8221], ["C", "4e", 0.0759, 0.1838, 0.5963], ["C", "4e", 0.2262, 0.7274, 0.7769], ["C", "4e", 0.249, 0.6513, 0.3194], ["C", "4e", 0.3781, 0.6792, 0.6916], ["H", "4e", 0.0506, 0.5465, 0.7922], ["H", "4e", 0.1376, 0.5227, 0.4329], ["H", "4e", 0.3741, 0.2253, 0.9012], ["H", "4e", 0.3779, 0.5816, 0.2935], ["O", "4e", 0.1756, 0.1454, 0.9774], ["O", "4e", 0.3713, 0.5689, 0.6609], ["O", "4e", 0.4784, 0.2339, 0.3479], ["N", "4e", 0.1129, 0.614, 0.4009], ["Cl", "4e", 0.2765, 0.0825, 0.5402]], "relaxed_in": "r²SCAN+rVV10", "starting_structure": "a measured one from the Crystallography Open Database"}, "ground_state": {"method": "r²SCAN+rVV10", "program": "dft", "energy_above_hull_meV_per_atom": 218, "magnetic_order": "none"}, "notes_on_the_results": {"notes": ["Two bands meet at the conduction bottom, to within 5 meV.", "The remaining notes are on the crystal's structure and ground state.", "Its volume ends 7% smaller than in the measured structure from which it began. The calculation leaves out thermal and zero-point expansion."], "on_the_method": {"known_error": "We have no test on crystals of molecules or on bands as narrow as its holes', whose masses depend strongly on the functional, and whose real carriers often hop as small polarons."}}, "run_times": {"this_property": ["r²SCAN+rVV10 single point with band energies, 7 runs (60 atoms, 20 k-points): from 9 s (bands at 1 k-point) to 79 s (bands at 259 k-points) on 16 vCPUs (Intel Xeon), summing to 4.9 min.", "BoltzTraP2, band interpolation and Boltzmann transport (60 atoms, 8 bands, 481 irreducible k-points): 13 s on 4 vCPUs (Intel Xeon).", "Together these used 80 vCPU-minutes."]}}